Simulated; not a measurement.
{"formula": "Eu2TaN3", "space_group": "Cmc2_1", "property": "relaxed structure and formation energy", "method": {"name": "r²SCAN", "program": "dft", "known_error": "On compounds other than oxides and halides in our tests, it missed measured formation enthalpies by 0.06 eV per atom and volumes by 1.6% on average. Its competing phases and elements may have used any of our builds. Put on one zero, their energies agreed within 0.13 meV per atom in nine of ten, but about one magnetic run in fifty ended in another state."}, "notes": ["A learned potential took the relaxation's first steps, and DFT finished it. No distortion of lower symmetry was looked for, except any that an order of spins or orbitals brings, so the crystal may be unstable against one.", "The hull is built from a list of measured and predicted phases of these elements, in the same method. Most of those were relaxed by a learned potential and then loosely by DFT, which in a few left the potential's cell as it was.", "In our tests the cohesive energies of 22 transition metals missed by 0.4 eV per atom on average, and a compound carries its elements' errors in proportion.", "A label such as N1 counts that element's sites, in the structure's order.", "The formation energy is relative to distorted bcc Eu (antiferromagnetic in r²SCAN), bcc Ta and N₂ molecules.", "r²SCAN can make the volume of a compound of divalent Eu 5% too small.", "r²SCAN can choose the wrong magnetic order in a metal."], "caution": "Some of these results are doubtful; see the notes after them.", "values": {"formation_energy_eV_per_atom": -1.43, "energy_above_hull_meV_per_atom": 0, "cohesive_energy_eV_per_atom": 5.88, "band_gap_eV": 0.0, "states_at_fermi_level_per_eV_per_atom": 0.07, "unenhanced_sommerfeld_coefficient_mJ_per_K2_per_mol_of_atoms": 0.17, "density_g_per_cm3": 8.22, "volume_Å3_per_atom": 17.75, "magnetic_order": "ferromagnetic", "kind_of_order_is_decided_in_this_method": true, "net_moment_μB_per_formula_unit": 14.0, "formation_energy_with_spin_orbit_eV_per_atom": -1.432, "band_gap_with_spin_orbit_eV": 0.0, "states_at_fermi_level_with_spin_orbit_per_eV_per_atom": null, "dimensions_of_bonding": 3, "is_polar": true, "nearest_neighbours_Å": {"Ta–N": 1.94, "Eu–N": 2.47}, "neighbours": {"Eu": "5 N (3 at 2.47, 1 at 2.55 and 1 at 2.95 Å), 3 Ta (1 at 3.42, 1 at 3.62 and 1 at 3.78 Å) and 5 Eu (2 at 3.56, 2 at 3.57 and 1 at 3.77 Å) [distorted EuN₅ trigonal bipyramid]", "Ta": "4 N (2 at 1.94, 1 at 1.96 and 1 at 2.00 Å), 4 Eu (2 at 3.42 and 2 at 3.62 Å) and 2 Ta at 3.45 Å [TaN₄ tetrahedron, angles 104 to 114°]", "N1": "2 Ta at 1.96 and 2.00 Å (122° apart) and 2 Eu at 2.47 Å", "N2": "1 Ta at 1.94 Å and 4 Eu (2 at 2.47, 1 at 2.55 and 1 at 2.95 Å)"}, "lowest_mixture_of_other_formulas": [{"formula": "Eu3TaN4", "space_group": "Fmm2", "share_of_atoms": 0.667, "formation_energy_eV_per_atom": -1.375, "structure_is_by_analogy": true}, {"formula": "EuTaN2", "space_group": "R-3m", "share_of_atoms": 0.333, "formation_energy_eV_per_atom": -1.385, "structure_is_from": "OQMD"}], "energy_above_that_mixture_meV_per_atom": -52}, "structure": {"cell": {"a": 11.581, "b": 6.73, "c": 5.466}, "sites": [["Eu", "8b", 0.1627, 0.1699, 0], ["Ta", "4a", 0, 0.3432, 0.4773], ["N", "4a", 0, 0.3845, 0.1222], ["N", "8b", 0.1398, 0.1931, 0.5368]], "relaxed_in": "r²SCAN", "before_relaxation": {"source": "a guess, made by putting other elements into another crystal's structure, and relaxing or resizing it with learned potentials", "space_group": "Cmc2_1", "cell": {"a": 11.557, "b": 6.707, "c": 5.526}, "sites": [["Eu", "8b", 0.1622, 0.1685, 0], ["Ta", "4a", 0, 0.3438, 0.4808], ["N", "4a", 0, 0.3837, 0.1271], ["N", "8b", 0.1406, 0.1951, 0.5452]]}}, "notes_on_the_results": {"notes": ["The values with spin–orbit coupling rest on a further run, with no atom moved and the spins started along c. All the others leave it out. The states vary steeply with energy near the Fermi level, so their average can be far from the density at that level itself.", "The states at the Fermi level are averaged over about 0.1 eV. Its bands overlap so little that this average may be what gives it most of them, so they and the Sommerfeld coefficient are only rough.", "Through its 5 N, Eu shares edges with 4 Eu and 1 Ta, and corners with 5 Eu (Eu–N–Eu 100 to 167°) and 4 Ta. Through its 4 N, Ta shares edges with 2 Eu, and corners with 8 Eu and 2 Ta (Ta–N–Ta 122°).", "Another structure of this formula, one built by analogy with a form of Sr₂TaN₃, in space group C2/c, lies 21 meV per atom above the crystal.", "The relaxed crystal is itself among the listed phases, one built by analogy with a form of Mg₂TaN₃.", "It has no gap, as the valence and conduction bands overlap, by at least 0.06 eV. r²SCAN puts europium's filled 4f states too high, which often closes a gap, and then makes its magnetic order unreliable. In that functional the crystal's electrons nearly fill whole bands, so the real one may well be a semiconductor.", "With spin–orbit coupling it has no gap, as the valence and conduction bands, of both spins together, overlap by at least 0.10 eV. Without it there is none, as they overlap by at least 0.06 eV. The two overlaps come from different k-points, so a change in them needn't all be the coupling's."]}, "run_times": {"relaxation_and_ground_state": ["The learned potential PET-OMat, first guess at the structure, which DFT may not use (12 atoms): 10 s on 4 vCPUs (Intel Xeon).", "r²SCAN single point (12 atoms, 48 k-points, spin-polarised): 37 s on 4 vCPUs (Intel Xeon).", "r²SCAN single point, 16 runs (spin-polarised): from 17 s (12 atoms, 216 k-points, light settings) to 4.1 min (48 atoms, 80 k-points, light settings) on 16 vCPUs, summing to 14 min.", "r²SCAN relaxation, 2 runs (spin-polarised): 15 s (12 atoms, 192 k-points, 6 steps) and 2.3 min (24 atoms, 210 k-points, 5 steps) on 16 vCPUs.", "r²SCAN single point with band energies, 5 runs (12 atoms, 420 k-points, spin-polarised): from 25 s (bands at 185 k-points) to 2.5 min (bands at 291 k-points) on 16 vCPUs, summing to 6.7 min.", "r²SCAN single point with density of states (12 atoms, 90 k-points, 720-point k-mesh for the density of states, spin-polarised): 1.7 min on 16 vCPUs (Intel Xeon).", "r²SCAN+SOC single point with density of states (12 atoms, 90 k-points, 720-point k-mesh for the density of states): 77 s on 16 vCPUs (Intel Xeon).", "r²SCAN+SOC single point with band energies (12 atoms, 90 k-points, bands at 15 k-points): 38 s on 16 vCPUs (Intel Xeon).", "Together these used 7.4 vCPU-hours."]}}